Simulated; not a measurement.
{"series": "added F (3/2 for each (1×1) cell), on bare fcc (100) faces of the class: metal", "what_changes": "the material, and with it the slab's cell and thickness", "about": "These values are gathered from the members' own records, and the series may have further members that aren't given here. A pair of members is compared in the methods that have both. The methods disagree on it if two put it in opposite orders, each by more than any stated margin, and it's otherwise too close to tell if one is within that margin. Signs are counted likewise. A percentage is null where the mean size is within the margin. Agreement between methods doesn't show that they're right.", "quantities": [{"quantity": "the mean energy of 1/2 F₂(g) → F(surface), in eV", "methods_and_checks": ["r²SCAN+rVV10, on the lowest structures that a search on learned potentials and DFT's relaxations found. A mean or a change counts from the starting surface. RPBE and rev-vdW-DF2 are single points on the r²SCAN+rVV10 structures and lattice, and of those only rev-vdW-DF2 has dispersion. The cell keeps the untreated lattice, so a modified layer can be strained. Energies have no zero-point, thermal or spin–orbit terms, and none is a barrier. Against measurements, r²SCAN+rVV10 overbound atoms on metals by a mean 12% of their bonds (28% for halogens), where RPBE erred by 5%, and its shifts of levels were off by 38%. Both missed our marks."], "members": [{"member": "bare Ag(100), at 18.1 per nm²", "note": "Back bonds broken in the cell: 104. Added atoms that lie beneath a neighbour: 16. Atoms other than H, N, O, S and halogens that lie over 1.2 Å from the starting places that they best match: 32 Ag (up to 2.0 Å). With so many moved, another matching of the atoms could give far fewer broken and new bonds. New bonds among the surface's own atoms: 40 Ag–Ag. The added atoms have parted a group of 32 of its own atoms from the rest, so which atom came from where is unsure.", "r²SCAN+rVV10": -2.66, "RPBE": -2.04, "rev-vdW-DF2": -2.29}, {"member": "bare Al(100), at 18.9 per nm²", "note": "Back bonds broken in the cell: 42. Added atoms that lie beneath a neighbour: 12. Atoms other than H, N, O, S and halogens that lie over 1.2 Å from the starting places that they best match: 8 Al (up to 3.6 Å; 6 lifted by over 1.5 Å, and at most 2.8). With so many moved, another matching of the atoms could give far fewer broken and new bonds. New bonds among the surface's own atoms: 6 Al–Al.", "r²SCAN+rVV10": -4.91, "RPBE": -4.27, "rev-vdW-DF2": -4.63}, {"member": "bare Au(100), at 17.8 per nm²", "note": "Back bonds broken in the cell: 36. Added atoms that lie beneath a neighbour: 4. Atoms other than H, N, O, S and halogens that lie over 1.2 Å from the starting places that they best match: 6 Au (up to 2.2 Å; 6 lifted by over 1.5 Å, and at most 1.9).", "r²SCAN+rVV10": -1.85, "RPBE": -1.36, "rev-vdW-DF2": -1.63}, {"member": "bare Cu(100), at 23.7 per nm²", "note": "Back bonds broken in the cell: 44. Added atoms that lie beneath a neighbour: 12. Atoms other than H, N, O, S and halogens that lie over 1.2 Å from the starting places that they best match: 8 Cu (up to 4.1 Å; 6 lifted by over 1.5 Å, and at most 3.4). With so many moved, another matching of the atoms could give far fewer broken and new bonds.", "r²SCAN+rVV10": -2.9, "RPBE": -2.22, "rev-vdW-DF2": -2.51}, {"member": "bare Ir(100), at 20.4 per nm²", "note": "Back bonds broken in the cell: 16. Added atoms that lie beneath a neighbour: 3. Atoms other than H, N, O, S and halogens that lie over 1.2 Å from the starting places that they best match: 2 Ir (up to 4.5 Å; 2 lifted by over 1.5 Å, and at most 3.8).", "r²SCAN+rVV10": -2.44, "RPBE": -1.93, "rev-vdW-DF2": -2.2}, {"member": "bare Pd(100), at 19.8 per nm²", "note": "Back bonds broken in the cell: 48. Added atoms that lie beneath a neighbour: 12. Atoms other than H, N, O, S and halogens that lie over 1.2 Å from the starting places that they best match: 8 Pd (up to 3.2 Å; 4 lifted by over 1.5 Å, and at most 3.2). With so many moved, another matching of the atoms could give far fewer broken and new bonds. Its own record lists a doubt.", "r²SCAN+rVV10": -2.24, "RPBE": -1.68, "rev-vdW-DF2": -1.95}, {"member": "bare Rh(100), at 20.9 per nm²", "note": "Back bonds broken in the cell: 28. Added atoms that lie beneath a neighbour: 12. Atoms other than H, N, O, S and halogens that lie over 1.2 Å from the starting places that they best match: 4 Rh (up to 2.8 Å; 4 lifted by over 1.5 Å, and at most 2.6). Its own record lists a doubt.", "r²SCAN+rVV10": -2.55, "RPBE": -1.96, "rev-vdW-DF2": -2.26}], "agreement": {"margin": 0.03, "all methods": {"on_each_member's_sign": {"agree": 7, "disagree": 0}, "on_each_pair's_order": {"agree": 19, "disagree": 0, "too_close_to_tell": 2}}, "RPBE against r²SCAN+rVV10": {"on_each_member's_sign": {"agree": 7, "disagree": 0}, "on_each_pair's_order": {"agree": 20, "disagree": 0, "too_close_to_tell": 1}, "mean_difference": 0.584, "mean_absolute_difference_as_percent_of_the_mean_size": 20.9, "mean_absolute_difference_in_changes_between_members_as_percent_of_their_mean_size": 8.3}, "rev-vdW-DF2 against r²SCAN+rVV10": {"on_each_member's_sign": {"agree": 7, "disagree": 0}, "on_each_pair's_order": {"agree": 20, "disagree": 0, "too_close_to_tell": 1}, "mean_difference": 0.297, "mean_absolute_difference_as_percent_of_the_mean_size": 10.6, "mean_absolute_difference_in_changes_between_members_as_percent_of_their_mean_size": 7.3}}}, {"quantity": "the change of the work function, in eV", "methods_and_checks": ["r²SCAN+rVV10, on the lowest structures that a search on learned potentials and DFT's relaxations found. A mean or a change counts from the starting surface. RPBE and rev-vdW-DF2 are single points on the r²SCAN+rVV10 structures and lattice, and of those only rev-vdW-DF2 has dispersion. The cell keeps the untreated lattice, so a modified layer can be strained. Energies have no zero-point, thermal or spin–orbit terms, and none is a barrier. Against measurements, r²SCAN+rVV10 overbound atoms on metals by a mean 12% of their bonds (28% for halogens), where RPBE erred by 5%, and its shifts of levels were off by 38%. Both missed our marks. A rebuilt layer's shift of levels depends on the structure that its search ended in, which all the methods share. In 76 such layers a second search moved it by a mean 22% (0.24 eV) in r²SCAN+rVV10, and by up to 2 eV, with a change of sign. It moved 78 plain overlayers' shifts by a mean 4%, and seven of those by 0.05 to 0.5 eV."], "members": [{"member": "bare Ag(100), at 18.1 per nm²", "r²SCAN+rVV10": 1.93, "RPBE": 1.89, "rev-vdW-DF2": 1.87}, {"member": "bare Al(100), at 18.9 per nm²", "r²SCAN+rVV10": 0.33, "RPBE": 0.37, "rev-vdW-DF2": 0.44}, {"member": "bare Au(100), at 17.8 per nm²", "r²SCAN+rVV10": 2.8, "RPBE": 2.73, "rev-vdW-DF2": 2.65}, {"member": "bare Cu(100), at 23.7 per nm²", "r²SCAN+rVV10": 1.78, "RPBE": 2.01, "rev-vdW-DF2": 2.05}, {"member": "bare Ir(100), at 20.4 per nm²", "r²SCAN+rVV10": 2.16, "RPBE": 2.13, "rev-vdW-DF2": 2.09}, {"member": "bare Pd(100), at 19.8 per nm²", "note": "Its own record lists a doubt.", "r²SCAN+rVV10": 1.38, "RPBE": 1.3, "rev-vdW-DF2": 1.2}, {"member": "bare Rh(100), at 20.9 per nm²", "note": "Its own record lists a doubt.", "r²SCAN+rVV10": 3.38, "RPBE": 3.14, "rev-vdW-DF2": 3.03}], "agreement": {"margin": 0.03, "all methods": {"on_each_member's_sign": {"agree": 7, "disagree": 0}, "on_each_pair's_order": {"agree": 20, "disagree": 1}}, "RPBE against r²SCAN+rVV10": {"on_each_member's_sign": {"agree": 7, "disagree": 0}, "on_each_pair's_order": {"agree": 20, "disagree": 1}, "mean_difference": -0.0271, "mean_absolute_difference_as_percent_of_the_mean_size": 5.3, "mean_absolute_difference_in_changes_between_members_as_percent_of_their_mean_size": 13.7}, "rev-vdW-DF2 against r²SCAN+rVV10": {"on_each_member's_sign": {"agree": 7, "disagree": 0}, "on_each_pair's_order": {"agree": 20, "disagree": 1}, "mean_difference": -0.0614, "mean_absolute_difference_as_percent_of_the_mean_size": 8.6, "mean_absolute_difference_in_changes_between_members_as_percent_of_their_mean_size": 20.5}}}]}